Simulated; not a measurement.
{"formula": "FeGa3", "space_group": "P4_2/mnm", "property": "an insulator's optical gap, which is its quasiparticle gap less the exciton's binding", "method": {"name": "G₀W₀ with the Wannier–Mott model, starting from the crystal as relaxed in r²SCAN", "program": "dft", "as_run": ["Optical gap by G₀W₀, with the Wannier–Mott model in place of the Bethe–Salpeter equation, in the DFT code, from r²SCAN's states on its structure from r²SCAN. Spin–orbit coupling, phonons and the ions' screening are left out."], "by_quantity": ["optical gap: G₀W₀ and the Wannier–Mott model, for the lowest exciton, which may be dark or indirect; estimated for the indirect exciton, with the direct one at 0.81 eV, and with the binding by the Wannier–Mott model"], "in_general": "The lowest singlet exciton's binding energy is taken off G₀W₀'s gap from r²SCAN. Spin–orbit coupling, phonons and the ions' screening are left out. The result missed 45 measured optical gaps above 3 eV by 0.4 eV on average, against HSE06's 0.8. It averaged 0.3 eV too low above 5 eV. Those tests extrapolated the basis, where this calculation takes the DFT code's correction for it, and their errors needn't hold where compact d or f levels form a band edge. The DFT code calculates the quasiparticle levels and solves the equation. Our own scripts extrapolate both in k-points, apply the DFT code's correction for the incomplete basis, subtract the binding from the gap, and use the Wannier–Mott formula for an exciton that is too wide.", "caveats": ["No parameter was fitted to measurement, but r²SCAN is G₀W₀'s usual start here because it came nearest to measured gaps in tests, which may have included this crystal."]}, "notes": ["Optical gap by G₀W₀, with the Wannier–Mott model in place of the Bethe–Salpeter equation, in the DFT code, from r²SCAN's states on its structure from r²SCAN. Spin–orbit coupling, phonons and the ions' screening are left out."], "caution": "Some of these results are doubtful; see the notes after them.", "structure": {"cell": {"a": 6.185, "c": 6.495}, "sites": [["Fe", "4f", 0.157, 0.157, 0], ["Ga", "4c", 0, 0.5, 0], ["Ga", "8j", 0.3447, 0.3447, 0.2637]], "relaxed_in": "r²SCAN", "starting_structure": "a measured one from the Crystallography Open Database"}, "values": {"optical_gap_by_G₀W₀_and_the_Wannier–Mott_model_in_eV": "0.62 (estimated for the indirect exciton, with the direct one at 0.81 eV, and with the binding by the Wannier–Mott model)", "energy_of_the_lowest_direct_exciton_by_G₀W₀_and_the_Wannier–Mott_model_in_eV": 0.81, "excess_of_the_least_direct_gap_over_the_band_gap_by_G₀W₀_before_the_exciton_in_eV": 0.19, "binding_energy_of_the_exciton_that_the_optical_gap_counts_in_eV": "0.03 (by the Wannier–Mott model)", "band_gap_by_G₀W₀_before_the_exciton_in_eV": 0.65, "is_found_to_have_a_dark_or_weak_lowest_exciton_with_no_bright_line_within_0.4_eV_(counted_as_no_if_its_brightness_isn't_calculated)": false}, "notes_on_the_results": {"notes": ["Band gap by G₀W₀: 0.65 eV, indirect, from A to a point near k = (0, 0, 0.45). The least direct gap is 0.84 eV, at a point near k = (0, 0, 0.39). Here k is in the reciprocal axes of the conventional cell.", "The exciton is too wide for the equation's k-meshes, so its binding there isn't settled. The Wannier–Mott model stands in, with r²SCAN's masses and an electronic permittivity of 22.25 by perturbation theory. It gives a binding energy of 0.03 eV. The exciton's brightness isn't calculated.", "Optical gap: 0.62 eV, with a numerical error of about 0.28 eV. That error's share from the basis isn't measured for this crystal, but is taken as 40% of G₀W₀'s correction for it, and at least 0.25 eV. The optical gap is an estimate of the indirect exciton's energy. Only the direct exciton is calculated, which lies at 0.81 eV, and the indirect one is taken to be bound as strongly. Light makes an indirect exciton only with a phonon, so absorption begins weakly.", "The compact d levels of Fe converge very slowly with the basis in GW, so where they form a band edge, the gap rests on the DFT code's correction for that basis, and may be off by a few tenths of an eV. If the gap lies between d levels of Fe, it is among the least sure in GW, and two starts can differ by over 0.5 eV."], "on_the_method": {"caveats": ["The exciton is too wide for the equation's k-meshes, so its binding there isn't settled. The Wannier–Mott model stands in, with r²SCAN's masses and an electronic permittivity of 22.25 by perturbation theory. It gives a binding energy of 0.03 eV.", "The optical gap is an estimate of the indirect exciton's energy.", "The compact d levels of Fe converge very slowly with the basis in GW, so where they form a band edge, the gap rests on the DFT code's correction for that basis, and may be off by a few tenths of an eV."], "uncertainty_of_the_calculation": {"optical gap": "0.28 eV"}}}, "run_times": {"this_calculation": ["G₀W₀@r²SCAN quasiparticle energies with their ground state, 2 runs (16 atoms, 674 bands, 100 eV screening cutoff): 9.4 min (32 k-points) and 15 min (54 k-points) on 16 vCPUs (AMD EPYC).", "G₀W₀@r²SCAN quasiparticle energies without the basis correction, with their ground state (16 atoms, 54 k-points, 674 bands, 100 eV screening cutoff): 1.9 min on 16 vCPUs (Intel Xeon).", "G₀W₀@r²SCAN quasiparticle energies with the basis correction, with their ground state (16 atoms, 54 k-points, 470 bands, 100 eV screening cutoff): 2.4 min on 16 vCPUs (Intel Xeon).", "r²SCAN single point with band energies, 3 runs (16 atoms): from 24 s (5×5×5 k-mesh, bands at 13 k-points) to 32 s (150 k-points, bands at 1 k-point) on 4 vCPUs, summing to 86 s.", "r²SCAN single point with band energies (16 atoms, 150 k-points, bands at 53 k-points): 13 s on 16 vCPUs (Intel Xeon).", "r²SCAN DFPT permittivity and Born charges with their ground state (16 atoms, 192 k-points, 1,440-point k-mesh for the field's response in a reduced basis): 6.8 min on 16 vCPUs (AMD EPYC).", "BSE@r²SCAN singlet and triplet excitons with their ground state and RPA screening, 4 runs (16 atoms, 11 valence and 6 conduction bands, 200 empty bands in the screening, 50 eV screening cutoff): from 23 s (3×3×3 k-mesh) to 4.3 min (128 k-points) on 16 vCPUs, summing to 7.0 min.", "Together these used 12 vCPU-hours."]}}